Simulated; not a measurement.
{"formula": "Hf2TlC", "space_group": "P6_3/mmc", "property": "shifts of the vibrations at Γ with pressure", "method": {"name": "harmonic modes at Γ, from force constants by perturbation theory in r²SCAN, in cells with 2% less and more volume, with the shape and atoms relaxed", "program": "The DFT code, with our own scripts for the modes and their slopes", "known_error": "In our only test on a metal, Sb, the slope was nearly twice the measured one, while in 14 insulators without moments, half of 62 measured slopes, all under 10 cm⁻¹ per GPa, were met within 0.4."}, "notes": ["A Grüneisen parameter is −d ln ν/d ln V, and a slope is that times the frequency over the bulk modulus, both at zero pressure and 0 K.", "Under 50 cm⁻¹ neither a Grüneisen parameter nor a slope counts as a value, since a small error in the forces can change them much.", "In our tests, two codes' Grüneisen parameters differed by up to 0.15 for lines above 170 cm⁻¹, and mostly by up to 0.4 for those from 90 to 150, and none under 90 was compared. For a line near 90 cm⁻¹ that pressure softens fast, they were −5.9 and −4.4.", "In our tests on 20 non-magnetic metals in r²SCAN, 1.5 times the k-points along each axis changed the highest line's Grüneisen parameter by 3% or less in 18, and by 10 and 14% in the other two.", "The k-points can move a metal's low modes far: in our tests a denser mesh raised one by half in one metal, and made a large imaginary one real in another.", "The vibrations are calculated without spin–orbit coupling, which can shift them with such heavy atoms."], "caution": "Some of these results are doubtful; see the notes after them.", "values": {"highest_mode_slope_cm-1_per_GPa": 4.6, "highest_mode_gruneisen_parameter": 1.06, "least_gruneisen_parameter_of_modes_from_50_cm-1": 1.06, "modes": [{"frequency_cm-1": 44, "symmetry": "E2u", "allowed_in": "neither Raman nor infrared", "gruneisen_parameter": null, "slope_cm-1_per_GPa": null, "kinetic_energy_and_motion": "Hf 97%"}, {"frequency_cm-1": 46, "symmetry": "E2g", "allowed_in": "Raman", "gruneisen_parameter": null, "slope_cm-1_per_GPa": null, "kinetic_energy_and_motion": "Tl 99%"}, {"frequency_cm-1": 58, "symmetry": "E1u", "allowed_in": "infrared", "gruneisen_parameter": 3.0, "slope_cm-1_per_GPa": 1.2, "kinetic_energy_and_motion": "Tl 64%, Hf 35%"}, {"frequency_cm-1": 82, "symmetry": "B2u", "allowed_in": "neither Raman nor infrared", "gruneisen_parameter": 2.4, "slope_cm-1_per_GPa": 1.4, "kinetic_energy_and_motion": "Hf 97%"}, {"frequency_cm-1": 97, "symmetry": "B1g", "allowed_in": "neither Raman nor infrared", "gruneisen_parameter": 1.8, "slope_cm-1_per_GPa": 1.3, "kinetic_energy_and_motion": "Tl 93%"}, {"frequency_cm-1": 133, "symmetry": "E2g", "allowed_in": "Raman", "gruneisen_parameter": 1.1, "slope_cm-1_per_GPa": 1.1, "kinetic_energy_and_motion": "Hf 99%"}, {"frequency_cm-1": 133, "symmetry": "A2u", "allowed_in": "infrared", "gruneisen_parameter": 2.3, "slope_cm-1_per_GPa": 2.3, "kinetic_energy_and_motion": "Tl 64%, Hf 35%"}, {"frequency_cm-1": 134, "symmetry": "E1g", "allowed_in": "Raman", "gruneisen_parameter": 1.1, "slope_cm-1_per_GPa": 1.0, "kinetic_energy_and_motion": "Hf 100%"}, {"frequency_cm-1": 193, "symmetry": "A1g", "allowed_in": "Raman", "gruneisen_parameter": 1.16, "slope_cm-1_per_GPa": 1.6, "kinetic_energy_and_motion": "Hf 100%"}, {"frequency_cm-1": 203, "symmetry": "B1g", "allowed_in": "neither Raman nor infrared", "gruneisen_parameter": 1.2, "slope_cm-1_per_GPa": 1.8, "kinetic_energy_and_motion": "Hf 93%"}, {"frequency_cm-1": 523, "symmetry": "A2u", "allowed_in": "infrared", "gruneisen_parameter": 1.15, "slope_cm-1_per_GPa": 4.4, "kinetic_energy_and_motion": "C 97%; stretches Hf–C"}, {"frequency_cm-1": 537, "symmetry": "B2u", "allowed_in": "neither Raman nor infrared", "gruneisen_parameter": 1.09, "slope_cm-1_per_GPa": 4.3, "kinetic_energy_and_motion": "C 97%; stretches Hf–C"}, {"frequency_cm-1": 595, "symmetry": "E1u", "allowed_in": "infrared", "gruneisen_parameter": 1.08, "slope_cm-1_per_GPa": 4.7, "kinetic_energy_and_motion": "C 97%; stretches Hf–C"}, {"frequency_cm-1": 597, "symmetry": "E2u", "allowed_in": "neither Raman nor infrared", "gruneisen_parameter": 1.06, "slope_cm-1_per_GPa": 4.6, "kinetic_energy_and_motion": "C 97%; stretches Hf–C"}], "bulk_modulus_GPa": 137, "percent_change_of_axes_for_1_percent_of_volume": {"a": 0.31, "c": 0.38}}, "structure": {"cell": {"a": 3.334, "c": 14.75}, "sites": [["Hf", "4f", "1/3", "2/3", 0.5818], ["Tl", "2c", "1/3", "2/3", 0.25], ["C", "2a", 0, 0, 0]], "relaxed_in": "r²SCAN", "starting_structure": "a calculated one from the Materials Project"}, "ground_state": {"method": "r²SCAN", "program": "dft", "energy_above_hull_meV_per_atom": 0, "magnetic_order": "none"}, "notes_on_the_results": {"notes": ["If it's really a metal, free electrons largely hide the infrared lines.", "A separate calculation of its harmonic spectrum, by frozen waves, found no imaginary mode at its own wavevectors."]}, "run_times": {"this_property": ["r²SCAN relaxation in a fixed cell, 3 runs (8 atoms, 900 k-points): from 18 s (2 steps) to 32 s (3 steps) on 4 vCPUs, summing to 73 s.", "r²SCAN relaxation in a fixed cell, 2 runs (8 atoms, 900 k-points, 2 steps): 13 to 14 s each on 16 vCPUs (Intel Xeon).", "r²SCAN DFPT Γ-point phonons with their ground state, 3 runs (8 atoms, 900 k-points): 10 to 16 min each on 16 vCPUs (Intel Xeon), summing to 37 min.", "Together these used 10 vCPU-hours."]}}